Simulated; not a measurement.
{"formula": "CdNpCl6", "space_group": "C2/m", "property": "magnetic ordering temperature, exchange couplings and magnons", "method": {"name": "r²SCAN+rVV10 fit to collinear orders' energies, with a classical Monte Carlo", "program": "The DFT code and UppASD 6.0.2", "known_error": "Our tests had too few crystals with such spins to give its error."}, "notes": ["The couplings are from the energies of collinear orders, with the relaxed crystal held. 16 runs were made, in cells of up to 32 atoms. The k-meshes have 16 to 32 points.", "The Curie–Weiss temperature is much rougher than an ordering temperature, and can have the wrong sign where couplings compete.", "With the same couplings, quantum spins S would have mean-field and Curie–Weiss temperatures (S + 1)/S times as large as these classical ones.", "The remaining notes are on the crystal's structure and ground state.", "A partly filled 5f shell has several states in r²SCAN, and a calculation can end in one that is up to 0.1 eV per atom above the lowest, with another gap and another ranking of the magnetic orders.", "The ground state's moments on neptunium are the spins alone, without the orbital moments that spin–orbit coupling brings. The real moments on neptunium, and their order, may be quite different, or they may vanish.", "r²SCAN puts the filled 5f levels of neptunium too high and the empty ones too low, so the real gap may be much wider than r²SCAN's, as it was by 1.5 to 2 eV in our tests of three dioxides.", "With spin–orbit coupling a gap in r²SCAN+rVV10 is usually too narrow, so it needn't be nearer the real one than the gap without.", "r²SCAN+rVV10 can choose the wrong magnetic order, or give one to a crystal that really has none."], "caution": "Some of these results are doubtful; see the notes after them.", "structure": {"cell": {"a": 6.488, "b": 10.974, "c": 6.484, "beta": 107.95}, "sites": [["Cd", "2a", 0, 0, 0], ["Np", "2d", 0, 0.5, 0.5], ["Cl", "4i", 0.2526, 0, 0.7453], ["Cl", "8j", 0.2495, 0.1638, 0.2479]], "relaxed_in": "r²SCAN+rVV10", "starting_structure": "a calculated one from the Alexandria database"}, "values": {"neel_temperature_K": null}, "ground_state": {"method": "r²SCAN+rVV10", "program": "dft", "energy_above_hull_meV_per_atom": 27, "magnetic_order": "antiferromagnetic"}, "notes_on_the_results": {"notes": ["The fit is too poor for any of the figures below to be given as a value. Such a misfit comes from couplings of more than two spins, from orbitals that are filled differently in different orders, or from longer couplings than could be fitted.", "They are fitted to E = −Σ J e·e over pairs of unit vectors, so a positive J favours parallel spins. There are 5 couplings, out to 8.3 Å, which take in those of longer bonds. Of the couplings, 4 are too small to tell from none, and taken as none. The fit misses the energies by 0.17 meV per spin, where those energies span 0.83 meV per spin. The spins are Np 3.0 μB, by the orders' net moments. Spin–orbit coupling is left out, and the functional describes the f moments of Np badly, so what follows may be far from the truth.", "The chief couplings in meV, each with the first atom's number of such neighbours: Np–Np +0.28 (2 at 6.48 Å).", "All of one atom's couplings add up to: Np +0.57 meV.", "In the model this order is stable against every small turn, so no spiral, canting or other order lies lower.", "In a classical Monte Carlo (UppASD) it orders at 0.04 K, against 2.2 K in mean field. Its couplings of over a twentieth of the strongest join the spins only into chains. The Monte Carlo's figure then rests on what little holds the order together, and on the shape of the sample that was simulated, so it isn't given as a value. Whether and where the real crystal orders would also depend on quantum fluctuations and on the anisotropy, which is left out. The Curie–Weiss temperature is +2.2 K for these classical spins.", "Magnons, by UppASD's linear spin-wave theory without anisotropy: their band is 0.75 meV wide, and a softer mode lies below the long waves, so no speed is given for them."]}, "run_times": {"this_property": ["r²SCAN+rVV10 single point, 16 runs (spin-polarised): from 40 s (16 atoms, 30 k-points) to 4.8 min (32 atoms, 16 k-points) on 16 vCPUs, summing to 31 min.", "UppASD, classical Heisenberg Monte Carlo temperature scan with the model's ground state and spin waves (2 spins and 2 couplings per cell, supercells of some thousands of spins): 26 s on 16 vCPUs (Intel Xeon).", "Together these used 8.3 vCPU-hours."]}}